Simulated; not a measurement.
{"formula": "Ca3Ag8", "space_group": "Im-3m", "property": "pair of antisites", "of": {"defect": "Ag and Ca on each other's sites", "charge": 0}, "method": {"name": "r²SCAN supercell, relaxed in a fixed cell", "program": "dft", "known_error": "It wasn't checked against measurement; in our tests larger cells changed it by up to 0.52 eV, and may change it by more where the two atoms aren't neighbours or leave their sites."}, "notes": ["Two nearby atoms of unlike elements, from among Ag and Ca, were exchanged in a supercell of 66 atoms that repeats every 9.9 Å, and all atoms were relaxed in the fixed cell.", "An element's sites are numbered in the order in which the structure lists them."], "values": {"energy_to_exchange_two_nearby_atoms_eV": 0.97}, "structure": {"cell": {"a": 9.919}, "sites": [["Ca", "12e", 0.2825, 0, 0], ["Ag", "8c", 0.25, 0.25, 0.25], ["Ag", "24h", 0, 0.3393, 0.3393]], "relaxed_in": "r²SCAN", "starting_structure": "a calculated one from the Materials Project"}, "ground_state": {"method": "r²SCAN", "program": "dft", "energy_above_hull_meV_per_atom": 38, "magnetic_order": "none"}, "notes_on_the_results": {"notes": ["The cheapest pair is Ag2–Ca (3.12 Å), whose exchange takes 0.97 eV.", "The mean distance to the atoms that were nearest to each site goes from 2.84 to 3.10 Å with Ca on Ag2's site (6 Ag, which end at 2.87 to 3.41 Å) and from 3.27 to 3.57 Å with Ag on Ca's site (1 Ca and 7 Ag, which end at 3.06 to 4.25 Å). Those atoms are each site's nearest before the swap, and needn't be so afterwards. The distances that shorten by 0.4 Å or more, to under 3.6 Å, are 2 Ag–Ca from 3.96 to 3.15 Å, 1 Ag–Ag from 3.52 to 3.04 Å and 1 Ag–Ca from 4.51 to 3.56 Å. In all, 1 Ag and 1 Ca move by 0.8 to 0.9 Å.", "One Ca lies 8.1 Å away, about as far as the supercell reaches, yet its bond to one Ag, which is 6.3 Å from the defect, goes from 3.52 to 3.39 Å. So the distortion may be that of the defect and its copies together, and a lone one's may differ. A learned potential (PET-OMat) gave DFT its first guesses, and found no other low minimum by pushing the atoms around this pair, leaving aside any in which it goes back. Also relaxed: Ag2–Ca (3.41 Å), 0.12 eV higher; Ag1–Ca (3.52 Å), 0.67 eV higher. Part of that comparison is only on the relaxation's coarser k-points."]}, "run_times": {"this_property": ["The learned potential PET-OMat, relaxations of a supercell with an antisite pair (66 atoms, 3 defect positions): 56 s on 16 vCPUs (Intel Xeon).", "r²SCAN relaxation in a fixed cell, 4 runs (66 atoms, 16 k-points): from 85 s (4 steps) to 2.8 min (5 steps) on 16 vCPUs (Intel Xeon), summing to 7.5 min.", "r²SCAN single point, 8 runs (66 atoms): from 2.2 min to 6.0 min (both of those: 16 k-points, spin-polarised) on 16 vCPUs, summing to 34 min.", "r²SCAN single point, 2 runs (22 atoms): 29 s (48 k-points) and 1.8 min (300 k-points) on 4 vCPUs (Intel Xeon).", "Together these used 12 vCPU-hours.", "Its runs, timed or not, include those on the perfect crystal."]}}